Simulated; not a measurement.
{"formula": "C18H16CdN14O2", "space_group": "P-1", "property": "Bader charges", "method": {"name": "r²SCAN+rVV10, with Bader's analysis of the density", "program": "our DFT code", "known_error": "In our tests on over 100 crystals, our DFT code's and VASP's mean charges of an element differed by 0.01 e in the median, and by about 0.3 e at most, in perchlorates, where our DFT code's match a calculation with all the electrons."}, "notes": ["Sites are numbered by element in the order of the structure's list, and are given only where an element's atoms differ by 0.05 e or more.", "A Bader charge is not an oxidation state: in a salt it's usually smaller, and in an alloy it also counts how the atoms share the space.", "Our own script averages the atoms' charges, and gives any maximum of the density on a bond between two like atoms of a non-metal or metalloid to those atoms.", "The remaining notes are on the crystal's structure and ground state.", "The gap in r²SCAN+rVV10 is typically 20 to 30% too narrow, by our tests."], "structure": {"cell": {"a": 7.57, "b": 7.835, "c": 8.785, "alpha": 99.75, "beta": 94.99, "gamma": 108.7}, "sites": [["Cd", "1a", 0, 0, 0], ["C", "2i", 0.1252, 0.3573, 0.2963], ["C", "2i", 0.152, 0.2307, 0.4937], ["C", "2i", 0.2632, 0.7318, 0.5141], ["C", "2i", 0.2864, 0.5732, 0.5499], ["C", "2i", 0.3639, 0.901, 0.6111], ["C", "2i", 0.4095, 0.5831, 0.681], ["C", "2i", 0.397, 0.9081, 0.1597], ["C", "2i", 0.4891, 0.9138, 0.7427], ["C", "2i", 0.5089, 0.7527, 0.7767], ["O", "2i", 0.2019, 0.2476, 0.9003], ["N", "2i", 0.0594, 0.1779, 0.2473], ["N", "2i", 0.0759, 0.0969, 0.3718], ["N", "2i", 0.1722, 0.6951, 0.0025], ["N", "2i", 0.1878, 0.398, 0.4522], ["N", "2i", 0.234, 0.8749, 0.0664], ["N", "2i", 0.2927, 0.6227, 0.0533], ["N", "2i", 0.4364, 0.7525, 0.153], ["H", "2i", 0.1329, 0.4565, 0.2235], ["H", "2i", 0.1719, 0.2142, 0.6129], ["H", "2i", 0.1683, 0.7253, 0.4118], ["H", "2i", 0.2277, 0.3755, 0.9556], ["H", "2i", 0.3251, 0.2445, 0.8747], ["H", "2i", 0.3476, 1.0244, 0.5823], ["H", "2i", 0.4304, 0.4602, 0.7077], ["H", "2i", 0.3964, 0.24, 0.1212]], "relaxed_in": "r²SCAN+rVV10", "starting_structure": "a measured one from the Crystallography Open Database"}, "values": {"mean_charges_e": {"Cd": 1.36, "C": 0.38, "O": -1.25, "N": -0.69, "H": 0.24}, "charges_of_unlike_sites_e": {"C1": 1.06, "C2": 1.04, "C3": 0.0, "C4": 0.32, "C5": 0.0, "C6": -0.01, "C7": 1.02, "C8": 0.02, "C9": 0.0, "N1": -0.82, "N2": -0.74, "N3": -0.12, "N4": -1.39, "N5": -0.77, "N6": -0.2, "N7": -0.78, "H1": 0.19, "H2": 0.18, "H3": 0.07, "H4": 0.63, "H5": 0.61, "H6": 0.08, "H7": 0.09, "H8": 0.08}, "mean_basin_volumes_Å3": {"Cd": 14.9, "C": 9.5, "O": 18.1, "N": 13.0, "H": 4.6}}, "ground_state": {"method": "r²SCAN+rVV10", "program": "our DFT code", "energy_above_hull_meV_per_atom": 238, "magnetic_order": "none"}, "run_times": {"this_property": ["Our DFT code, r²SCAN+rVV10 single point with Bader charges (51 atoms, 96 k-points): 36 s on 16 vCPUs (AMD EPYC)."]}}